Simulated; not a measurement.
{"material": "amorphous SiO₂/largely crystalline HfO₂ with an oxide layer of 50% In and 50% Li, at 3.6×10¹⁴ cations/cm²", "family": "thinner and thicker dipole layers between amorphous silica and largely crystalline hafnia", "design": {"dopant": "Li", "codopant": "In", "share": 50, "cations": 4}, "added_cations_1e14_per_cm2": {"In": 1.81, "Li": 1.81}, "method": "Learned potentials made this structure. NEP89 quenched the two films, and PET-MAD relaxed them, and then, with every mass set to 25 u, melted the middle of the stack at 5000 K, held it at 3200 K for 4.5 ps, cooled it to 1400 K in 9 ps and then to 100 K, and relaxed it. r²SCAN at 500 eV (PAW, Γ point, dipole correction) then relaxed it for up to 12 steps, towards 0.12 eV/Å. Atoms tagged 0 stayed where the potentials put them, and those tagged 2 moved as one body. The undoped stacks' and crystalline oxides' values were calculated beforehand in the DFT code, with the same PAW files. A threshold shift is the vacuum step of a blank, which is the same stack with a layer of HfO₂, less this stack's. The blank's layer has as many cations as this one. What HSE06 adds to the blank is taken from a blank with eight. No cell was tested for whether bonds still join the silica to the hafnia.", "check_against_measurements": "At this dose the method failed its check. With La, Al and Y, mean shifts from the blank were 0.165 V off, where predicting no shift gives 0.166, though the three came out in the measured order. From the stack with no layer, which wasn't the check's zero, they were 0.05 V off. The measured values were interpolated or scaled from other doses, and the other elements and quantities are unchecked at this one. No measured shift was compared for In. No measured shift was compared for Li.", "limits": "There is no silicon channel, gate metal or fixed charge, and the layer was put at the interface by hand. The potentials have no explicit long-range electrostatics. PET-MAD's energies favour large dipoles more than r²SCAN's do, so it probably exaggerates differences between layers. The slab's free faces can set its gap. The melt's height is fixed by an assumed volume for each oxide, which the added thickness mostly repeats.", "note": "This is one small glass. Its step scatters from glass to glass by 0.6 to 1.2 V, depending on the layer, so only the mean of many is a prediction. A state's shares are as the DFT code divides it among the atoms, and another division would give other shares.", "zero_of_the_shifts": "The blank only adds HfO₂ to HfO₂, which should shift nothing, yet its vacuum step lies 0.21 ± 0.05 V from that of the stack with no layer, for an unknown cause. So the zero of these shifts is unsure by about that much, and those from the blank were mostly more negative than the measured ones.", "threshold_shift_of_all_cells_V": {"mean": -0.477, "standard_error": 0.083, "cells": 128, "mean_from_the_stack_with_no_layer": -0.264}, "r2SCAN": {"vacuum_step_hafnia_less_silica_eV": -1.406, "slab_gap_eV": 3.838, "highest_filled_state_shares": {"O": 0.96, "Si": 0.0, "Hf": 0.04, "Li": 0.0, "In": 0.0}, "lowest_empty_state_shares": {"O": 0.54, "Si": 0.07, "Hf": 0.03, "Li": 0.0, "In": 0.36}, "threshold_shift_V": 0.093, "largest_force_left_eV_per_angstrom": 0.097, "dopants": {"In": {"effective_coordination_number": 3.72, "oxygen_bond_angstrom": 2.061, "share_of_its_oxygens_on_Si": 0.88, "share_of_its_oxygens_on_Hf": 0.5}, "Li": {"effective_coordination_number": 3.44, "oxygen_bond_angstrom": 1.97, "share_of_its_oxygens_on_Si": 0.62, "share_of_its_oxygens_on_Hf": 0.75}}, "Si_O_Si_bridges": 41, "oxygens_on_one_Si": 14, "O_O_bonds": 0}, "structure_from_the_learned_potentials": {"cell_angstrom": [10.5, 10.5, 27.0], "elements": "O Si O Si O O O Si Si Si Si O O O O O O O Si O O O O O O O O Si Si O O O Si Si Si Si O O O O O Si O Si Si O O Si O O O Si Si Si O O Si O O O O O O O O O O Si Si O O Si O O O O Hf O Hf O Hf O O O O O O O Hf O O O O Hf O Hf Hf Hf Hf Hf O O O O O O O O Hf Hf O O O O O O O O Hf Hf O O Hf O Hf O O Hf O Hf O Hf O O Hf O Hf O Hf Hf O Hf O O O Li O Li O In O In", "tags": "11100011011101111000110011011101001011001111000111100000000100000100000112211211111112122112122122112222121111211122211212222222211211212212112211111111", "positions_angstrom": [[7.815, 3.964, 11.781], [3.978, 3.043, 11.636], [6.686, 2.627, 9.712], [8.991, 2.382, 6.321], [5.299, 9.043, 7.22], [9.316, 6.219, 5.235], [9.819, 2.331, 13.861], [7.967, 0.095, 11.648], [4.609, 7.704, 7.803], [1.579, 4.664, 11.055], [6.723, 3.954, 10.602], [2.16, 10.461, 10.607], [9.418, 9.768, 7.583], [6.741, 0.978, 12.218], [7.095, 5.254, 9.669], [3.358, 7.483, 11.629], [3.991, 5.498, 9.663], [3.86, 3.095, 8.109], [1.38, 1.75, 6.68], [6.755, 5.609, 5.228], [0.283, 4.282, 11.933], [4.621, 7.926, 9.377], [10.026, 8.776, 5.234], [5.055, 3.831, 5.969], [5.276, 3.952, 11.32], [8.453, 0.77, 10.202], [8.08, 2.36, 7.675], [4.388, 6.859, 10.568], [0.071, 7.016, 10.615], [9.933, 7.267, 12.042], [10.437, 7.407, 7.433], [7.516, 9.041, 11.429], [5.292, 5.45, 5.901], [2.692, 6.386, 6.252], [2.744, 0.974, 9.472], [8.342, 5.941, 8.861], [5.812, 6.937, 11.399], [9.617, 5.831, 9.861], [0.071, 2.704, 6.594], [8.96, 0.892, 5.617], [1.883, 3.998, 9.596], [2.095, 10.006, 15.067], [1.475, 6.244, 10.67], [9.856, 0.748, 14.145], [9.948, 10.167, 6.084], [8.339, 5.241, 7.42], [8.464, 3.611, 5.402], [7.561, 1.489, 8.992], [9.639, 7.428, 15.76], [3.336, 10.19, 14.006], [4.25, 2.195, 13.0], [4.161, 2.634, 6.586], [5.199, 0.071, 7.735], [8.218, 5.172, 5.801], [0.951, 0.298, 6.082], [2.693, 2.35, 5.915], [10.4, 7.28, 5.802], [2.547, 5.174, 7.345], [3.906, 0.121, 8.714], [0.005, 8.407, 9.764], [8.208, 7.57, 8.702], [5.4, 6.366, 7.268], [3.919, 6.022, 5.218], [6.625, 0.3, 8.443], [1.715, 1.569, 8.244], [3.514, 2.086, 10.433], [4.995, 1.237, 6.609], [9.597, 8.398, 8.433], [3.162, 4.442, 8.673], [3.12, 7.67, 7.146], [1.366, 6.71, 5.4], [6.472, 8.134, 12.322], [4.82, 4.156, 15.867], [1.597, 9.682, 21.778], [1.598, 6.184, 21.782], [10.387, 9.756, 18.115], [3.977, 4.646, 17.607], [1.595, 2.681, 21.778], [4.094, 0.985, 17.579], [10.378, 6.197, 18.039], [6.384, 2.942, 16.214], [0.055, 4.182, 16.179], [5.102, 1.108, 15.879], [7.64, 4.638, 16.272], [6.811, 2.161, 14.474], [4.002, 4.434, 19.768], [6.198, 7.652, 15.655], [9.252, 4.439, 19.767], [2.748, 7.932, 21.354], [5.218, 6.212, 18.133], [7.771, 6.826, 17.521], [9.255, 7.931, 19.769], [9.062, 0.077, 12.886], [2.744, 0.932, 21.351], [6.523, 0.934, 19.965], [1.176, 6.664, 15.949], [0.162, 9.682, 20.249], [5.413, 6.183, 20.253], [6.078, 7.986, 17.519], [9.362, 8.014, 17.707], [9.248, 0.938, 19.766], [1.277, 4.434, 19.964], [9.288, 9.686, 21.717], [9.286, 2.686, 21.718], [1.412, 5.792, 14.294], [9.29, 6.183, 21.724], [9.394, 0.624, 15.728], [1.9, 8.503, 15.624], [1.284, 2.425, 16.505], [9.174, 4.242, 17.602], [6.527, 4.435, 19.962], [2.804, 2.809, 17.613], [0.824, 0.042, 14.203], [5.41, 9.248, 12.911], [3.998, 0.933, 19.768], [6.849, 6.183, 21.781], [4.039, 9.684, 21.726], [2.83, 4.154, 12.015], [5.434, 0.816, 13.782], [7.994, 0.934, 21.35], [5.07, 9.744, 18.069], [4.039, 6.181, 21.722], [7.998, 7.933, 21.352], [1.282, 7.933, 19.962], [2.744, 4.431, 21.352], [6.846, 2.685, 21.779], [6.529, 7.932, 19.964], [5.409, 2.685, 20.252], [6.848, 9.682, 21.779], [8.893, 0.654, 17.664], [2.325, 0.53, 16.38], [5.41, 9.682, 20.253], [10.397, 2.52, 18.082], [7.791, 9.46, 17.643], [0.159, 2.684, 20.249], [7.348, 7.186, 13.354], [7.996, 4.434, 21.352], [1.273, 0.933, 19.962], [0.304, 4.136, 13.972], [0.161, 6.184, 20.252], [5.277, 2.636, 18.078], [7.861, 6.486, 15.322], [4.004, 7.939, 19.771], [4.036, 2.683, 21.721], [1.865, 3.027, 14.753], [7.978, 2.656, 13.124], [9.026, 5.186, 14.152], [3.565, 3.707, 14.378], [7.942, 2.469, 17.52], [3.23, 9.434, 12.033], [2.542, 5.769, 17.034], [8.612, 5.77, 12.222]]}, "structure_after_r2SCAN": {"cell_angstrom": [10.5, 10.5, 27.0], "elements": "O Si O Si O O O Si Si Si Si O O O O O O O Si O O O O O O O O Si Si O O O Si Si Si Si O O O O O Si O Si Si O O Si O O O Si Si Si O O Si O O O O O O O O O O Si Si O O Si O O O O Hf O Hf O Hf O O O O O O O Hf O O O O Hf O Hf Hf Hf Hf Hf O O O O O O O O Hf Hf O O O O O O O O Hf Hf O O Hf O Hf O O Hf O Hf O Hf O O Hf O Hf O Hf Hf O Hf O O O Li O Li O In O In", "tags": "11100011011101111000110011011101001011001111000111100000000100000100000112211211111112122112122122112222121111211122211212222222211211212212112211111111", "positions_angstrom": [[7.732, 3.931, 11.725], [3.911, 3.016, 11.621], [6.603, 2.645, 9.625], [8.991, 2.382, 6.321], [5.299, 9.043, 7.22], [9.316, 6.219, 5.235], [9.537, 2.192, 13.536], [7.772, 0.069, 11.592], [4.609, 7.704, 7.803], [1.518, 4.619, 11.041], [6.649, 3.944, 10.546], [2.07, 10.418, 10.518], [9.418, 9.768, 7.583], [6.542, 0.971, 12.121], [7.073, 5.271, 9.659], [3.31, 7.426, 11.605], [3.996, 5.48, 9.64], [3.86, 3.095, 8.109], [1.38, 1.75, 6.68], [6.755, 5.609, 5.228], [0.198, 4.167, 11.827], [4.589, 7.923, 9.378], [10.026, 8.776, 5.234], [5.055, 3.831, 5.969], [5.209, 3.914, 11.282], [8.384, 0.803, 10.226], [8.08, 2.36, 7.675], [4.34, 6.828, 10.54], [0.02, 6.979, 10.619], [9.807, 7.228, 12.011], [10.437, 7.407, 7.433], [7.316, 9.033, 11.27], [5.292, 5.45, 5.901], [2.692, 6.386, 6.252], [2.714, 0.95, 9.446], [8.342, 5.941, 8.861], [5.755, 6.867, 11.375], [9.621, 5.791, 9.824], [0.071, 2.704, 6.594], [8.96, 0.892, 5.617], [1.871, 4.006, 9.573], [1.859, 9.87, 14.86], [1.42, 6.213, 10.723], [9.683, 0.663, 13.987], [9.948, 10.167, 6.084], [8.339, 5.241, 7.42], [8.464, 3.611, 5.402], [7.531, 1.507, 8.982], [9.312, 7.291, 15.642], [3.149, 10.101, 13.879], [4.121, 2.175, 12.991], [4.161, 2.634, 6.586], [5.199, 0.071, 7.735], [8.218, 5.172, 5.801], [0.951, 0.298, 6.082], [2.693, 2.35, 5.915], [10.4, 7.28, 5.802], [2.547, 5.174, 7.345], [3.906, 0.121, 8.714], [-0.003, 8.375, 9.77], [8.208, 7.57, 8.702], [5.4, 6.366, 7.268], [3.919, 6.022, 5.218], [6.625, 0.3, 8.443], [1.715, 1.569, 8.244], [3.451, 2.052, 10.428], [4.995, 1.237, 6.609], [9.597, 8.398, 8.433], [3.162, 4.442, 8.673], [3.12, 7.67, 7.146], [1.366, 6.71, 5.4], [6.354, 8.132, 12.244], [4.43, 4.008, 15.738], [1.15, 9.503, 21.624], [1.151, 6.005, 21.628], [10.011, 9.582, 17.973], [3.52, 4.447, 17.454], [1.149, 2.502, 21.624], [3.709, 0.832, 17.424], [9.911, 5.994, 17.9], [6.015, 2.816, 16.131], [-0.334, 3.936, 16.006], [4.795, 0.987, 15.772], [7.289, 4.505, 16.166], [6.642, 1.974, 14.473], [3.555, 4.255, 19.614], [5.746, 7.39, 15.476], [8.805, 4.261, 19.613], [2.301, 7.754, 21.2], [4.784, 6.027, 17.97], [7.342, 6.75, 17.342], [8.809, 7.753, 19.615], [8.75, -0.126, 12.914], [2.298, 0.753, 21.197], [6.076, 0.756, 19.811], [0.843, 6.574, 15.758], [-0.285, 9.503, 20.095], [4.966, 6.005, 20.099], [5.611, 7.788, 17.328], [8.96, 7.872, 17.566], [8.802, 0.76, 19.612], [0.83, 4.255, 19.81], [8.842, 9.507, 21.563], [8.84, 2.508, 21.564], [1.128, 5.622, 14.173], [8.843, 6.005, 21.57], [9.497, 0.756, 15.662], [1.646, 8.353, 15.362], [0.844, 2.178, 16.319], [8.832, 4.073, 17.455], [6.08, 4.256, 19.808], [2.383, 2.602, 17.438], [0.622, -0.099, 13.94], [5.278, 9.214, 12.839], [3.552, 0.754, 19.614], [6.402, 6.004, 21.627], [3.592, 9.506, 21.572], [2.773, 4.133, 12.003], [5.24, 0.72, 13.72], [7.547, 0.755, 21.196], [4.669, 9.57, 17.907], [3.592, 6.002, 21.568], [7.552, 7.754, 21.198], [0.835, 7.754, 19.808], [2.298, 4.252, 21.198], [6.399, 2.507, 21.625], [6.082, 7.753, 19.81], [4.962, 2.506, 20.098], [6.401, 9.504, 21.625], [8.574, 0.536, 17.508], [2.017, 0.331, 16.208], [4.963, 9.504, 20.099], [10.016, 2.356, 17.965], [7.453, 9.379, 17.328], [-0.288, 2.505, 20.095], [7.244, 7.254, 13.303], [7.55, 4.255, 21.198], [0.826, 0.754, 19.808], [-0.017, 3.985, 13.831], [-0.286, 6.006, 20.098], [4.866, 2.492, 17.947], [7.51, 6.356, 15.213], [3.557, 7.76, 19.617], [3.589, 2.504, 21.567], [1.502, 2.832, 14.61], [7.681, 2.566, 13.031], [8.715, 5.075, 14.049], [3.171, 3.646, 14.228], [7.559, 2.299, 17.401], [3.119, 9.379, 11.91], [2.099, 5.61, 16.91], [8.413, 5.797, 12.146]]}, "run_times": ["melt and quench of 2 cells with the learned potential PET-MAD, 64 runs (152 atoms): 3,425 to 6,943 s each on 4 vCPUs (AMD EPYC, Intel Xeon).", "r²SCAN relaxation, 128 runs (152 atoms): 103 to 882 s each on 16 vCPUs (AMD EPYC, Intel Xeon).", "HSE06 single point, 4 runs (152 atoms): 341 to 690 s each on 16 vCPUs (AMD EPYC, Intel Xeon)."]}